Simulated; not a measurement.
{"formula": "AgInS2", "space_group": "I-42d", "property": "relaxed structure and ground state", "method": {"name": "B3LYP", "program": "dft", "in_general": "The crystal is relaxed with density functional theory in a plane-wave PAW code, using B3LYP, a hybrid functional that was fitted to molecules, with a fifth of exact exchange, with spin. DFT starts from a learned potential's guess (PET-MAD or PET-OMat) where that lies near the starting structure, and from the starting structure too where the guess goes far. A few collinear magnetic orders are tried wherever a moment survives, and the relaxation keeps the starting symmetry unless such an order lowers it. All this is at 0 K, for perfectly ordered crystals, without zero-point energy, spin–orbit coupling, a Hubbard U or long-range dispersion forces. Here r²SCAN relaxes each crystal first and searches its magnetic orders. B3LYP then relaxes it again on a coarser k-mesh, and its energy is corrected to the usual mesh by the change that r²SCAN shows between the two. In HSE06, where we tested it, that leaves an error of about 2 meV per atom in an insulator, and up to 20 in a metal. Where both functionals give a crystal no moments and a gap of over 0.15 eV, and r²SCAN shows that the coarser mesh displaces its structure, that is corrected in the same way."}, "values": {"volume_Å3_per_atom": 26.13, "density_g_per_cm3": 4.56, "formation_energy_eV_per_atom": -0.608, "band_gap_eV": 1.69, "least_direct_gap_eV": 1.69, "magnetic_order": "none"}, "structure": {"cell": {"a": 6.029, "c": 11.501}, "sites": [["Ag", "4a", 0, 0, 0], ["In", "4b", 0, 0, 0.5], ["S", "8d", 0.2683, 0.25, 0.125]], "relaxed_in": "B3LYP", "starting_structure": "a measured one from the Crystallography Open Database", "before_relaxation": {"space_group": "I-42d", "cell": {"a": 5.876, "c": 11.198}, "sites": [["Ag", "4a", 0, 0, 0], ["In", "4b", 0, 0, 0.5], ["S", "8d", 0.2639, 0.25, 0.125]]}}, "measured": ["Measured at an unlisted temperature: a = 5.876 Å and c = 11.198 Å (Vaipolin et al., Crystal Research and Technology, 1988; COD 1509402). The relaxed volume is 8.1% larger. In the measured cell, the relaxed fractional coordinates put every atom within 0.03 Å of its measured place."], "notes_on_the_results": {"notes": ["Relaxed AgInS₂: space group I-42d, 8 atoms in the primitive cell, 26.13 Å³ per atom, 4.56 g/cm³", "Neighbours: Ag has 4 S at 2.64 Å [AgS₄ tetrahedron, angles 107 to 114°]. In has 4 S at 2.51 Å [InS₄ tetrahedron]. S has 2 In at 2.51 Å and 2 Ag at 2.64 Å.", "Formation energy: −0.608 eV per atom, from fcc Ag (space group Fm-3m), tetragonal In (space group I4/mmm) and orthorhombic S₈ (space group Fddd).", "Magnetism: no moments. No lower state with moments came from a search in r²SCAN, or from a start with high spins in B3LYP.", "r²SCAN had relaxed the crystal to 24.62 Å³ per atom.", "Band gap (B3LYP): 1.69 eV, direct, at Γ. On this structure r²SCAN's gap is 0.80 eV, and direct."]}, "run_times": {"this_calculation": ["r²SCAN single point, 5 runs (8 atoms): from 5 s (200 k-points) to 21 s (6×6×6 k-mesh) on 4 vCPUs, summing to 59 s.", "r²SCAN relaxation (8 atoms, 5×5×5 k-mesh, 5 steps): 7 s on 4 vCPUs (AMD EPYC).", "B3LYP single point, 3 runs (8 atoms, 75 k-points): from 13 s to 84 s (spin-polarised) on 16 vCPUs, summing to 2.1 min.", "B3LYP single point, 2 runs (8 atoms, 75 k-points): 2.0 min and 2.3 min (spin-polarised) on 16 vCPUs (Intel Xeon).", "PBEsol+U single point (8 atoms, 16 k-points, spin-polarised): 11 s on 4 vCPUs (Intel Xeon).", "B3LYP relaxation (8 atoms, 75 k-points, 5 steps): 59 s on 16 vCPUs (Intel Xeon).", "r²SCAN single point with band energies, 2 runs (8 atoms, 5×5×5 k-mesh): 10 s (bands at 3 k-points) and 11 s (bands at 70 k-points) on 4 vCPUs.", "Together these used 2.1 vCPU-hours."]}}